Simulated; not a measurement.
{"formula": "Pd4Au", "space_group": "Immm", "property": "relaxed structure and formation energy", "method": {"name": "r²SCAN", "program": "dft", "known_error": "On alloys and other crystals with few anions or none in our tests, it missed measured formation enthalpies by 0.05 eV per atom and volumes by 1.5% on average. Its competing phases and elements may have used one too. Put on one zero, their energies agreed within 0.13 meV per atom in nine of ten, but about one magnetic run in fifty ended in another state."}, "notes": ["A learned potential took the relaxation's first steps, and DFT finished it. No distortion of lower symmetry was looked for, except any that an order of spins or orbitals brings, so the crystal may be unstable against one.", "The values with spin–orbit coupling rest on a further run, with no atom moved and the spins started along c. All the others leave it out.", "The hull is built from a list of measured and predicted phases of these elements, in the same method. Most of those were relaxed by a learned potential and then loosely by DFT, which in a few left the potential's cell as it was.", "In our tests the cohesive energies of 22 transition metals missed by 0.4 eV per atom on average, and a compound carries its elements' errors in proportion.", "The states at the Fermi level are averaged over about 0.1 eV.", "A label such as Pd1 counts that element's sites, in the structure's order.", "The formation energy is relative to fcc Pd (ferromagnetic in r²SCAN, unlike the real metal; the moments lower it by about 10 meV per atom) and fcc Au.", "Our list of phases has no other structure of this formula, so none was compared."], "caution": "Some of these results are doubtful; see the notes after them.", "structure": {"cell": {"a": 2.804, "b": 3.929, "c": 14.032}, "sites": [["Pd", "4i", 0, 0, 0.2016], ["Pd", "4i", 0, 0, 0.3973], ["Au", "2a", 0, 0, 0]], "relaxed_in": "r²SCAN", "before_relaxation": {"source": "a calculated one from the Alexandria database", "space_group": "Immm", "cell": {"a": 2.836, "b": 3.961, "c": 14.159}, "sites": [["Pd", "4i", 0, 0, 0.2015], ["Pd", "4i", 0, 0, 0.3973], ["Au", "2a", 0, 0, 0]]}}, "values": {"formation_energy_eV_per_atom": -0.032, "energy_above_hull_meV_per_atom": 13, "cohesive_energy_eV_per_atom": 4.0, "band_gap_eV": 0.0, "states_at_fermi_level_per_eV_per_atom": 1.26, "unenhanced_sommerfeld_coefficient_mJ_per_K2_per_mol_of_atoms": 2.96, "density_g_per_cm3": 13.37, "volume_Å3_per_atom": 15.46, "magnetic_order": "ferromagnetic", "kind_of_order_is_decided_in_this_method": false, "net_moment_μB_per_formula_unit": 1.29, "formation_energy_with_spin_orbit_eV_per_atom": -0.038, "band_gap_with_spin_orbit_eV": 0.0, "states_at_fermi_level_with_spin_orbit_per_eV_per_atom": 1.34, "dimensions_of_bonding": 3, "is_polar": false, "nearest_neighbours_Å": {"Pd–Pd": 2.75, "Au–Au": 2.8}, "neighbours": {"Pd1": "11 Pd at 2.75 to 2.80 Å and 1 Au at 2.83 Å [cuboctahedron]", "Pd2": "8 Pd at 2.75 to 2.88 Å and 4 Au at 2.81 Å [cuboctahedron]", "Au": "2 Au at 2.80 Å and 10 Pd (8 at 2.81 and 2 at 2.83 Å) [cuboctahedron]"}, "lowest_mixture_of_other_formulas": [{"formula": "Pd3Au", "space_group": "Pm-3m", "share_of_atoms": 0.8, "formation_energy_eV_per_atom": -0.055, "structure_is_from": "the Materials Project"}, {"formula": "Pd", "share_of_atoms": 0.2}], "energy_above_that_mixture_meV_per_atom": 13}, "notes_on_the_results": {"notes": ["The relaxed crystal is itself among the listed phases, one from Alexandria.", "The magnetic order is undecided, since the lowest states are too close to rank with confidence. DFT often gives a metal weak moments that the real one lacks, so this one's may not be real."]}, "run_times": {"relaxation_and_ground_state": ["The learned potential PET-MAD, first guess at the structure, which DFT may not use (5 atoms): 13 s on 4 vCPUs (AMD EPYC).", "r²SCAN single point, 8 runs: from 8 s (5 atoms, 560 k-points, light settings) to 31 s (10 atoms, 280 k-points, spin-polarised, light settings) on 4 vCPUs (AMD EPYC), summing to 2.1 min.", "r²SCAN single point (10 atoms, 600 k-points, spin-polarised): 19 s on 16 vCPUs (AMD EPYC).", "r²SCAN relaxation, 2 runs (spin-polarised): 11 s (5 atoms, 480 k-points, 5 steps) and 39 s (10 atoms, 600 k-points, 4 steps) on 16 vCPUs (AMD EPYC).", "r²SCAN single point, 4 runs (spin-polarised, light settings): from 76 s to 1.7 min (both of those: 5 atoms, 560 k-points) on 4 vCPUs (AMD EPYC), summing to 6.3 min.", "r²SCAN single point, 12 runs (10 atoms, 400 k-points, spin-polarised, light settings): 26 to 37 s each on 16 vCPUs (AMD EPYC), summing to 6.7 min.", "r²SCAN single point with band energies (5 atoms, 1,200 k-points, bands at 420 k-points, spin-polarised): 16 s on 16 vCPUs (AMD EPYC).", "r²SCAN single point with density of states (5 atoms, 240 k-points, 1,920-point k-mesh for the density of states, spin-polarised): 15 s on 16 vCPUs (AMD EPYC).", "r²SCAN+SOC single point with density of states (5 atoms, 240 k-points, 1,920-point k-mesh for the density of states): 54 s on 16 vCPUs (AMD EPYC).", "Together these used 3.0 vCPU-hours."]}}